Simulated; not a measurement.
{"formula": "C15H15ClCuN3", "space_group": "Cmc2_1", "property": "refractive index and optical absorption", "method": {"name": "r²SCAN+rVV10 by independent particles, moved to HSE06's gap, without excitons, local fields, phonons or spin–orbit coupling", "program": "dft", "known_error": "In our tests on three crystals of molecules or rare-gas atoms the refractive index was 6 to 9% too high, partly because their relaxed cells are denser than the measured ones."}, "notes": ["The onsets rest on HSE06's gap, which is too narrow in such crystals, and leave out excitons, which lower a real edge and so take back much of that error, or reverse it. In our two tests, that gap lay 0.3 and 0.4 eV above the measured edge of absorption.", "Coordinates of k are in the reciprocal axes of the conventional cell.", "The remaining notes are on the crystal's structure and ground state.", "r²SCAN binds monovalent Cu in halides too weakly against divalent Cu and the metal, by 0.3 to 0.5 eV for each Cu atom in our tests against measurement. So it makes the real CuCl, CuBr and CuI unstable, and halides with less Cu too stable.", "r²SCAN+rVV10 puts Cu's and Ag's filled d levels too high, so such a compound's gap is typically 0.6 to 1.1 eV too narrow, and can close."], "values": {"refractive_index_at_long_wavelengths": 1.74, "electronic_permittivity": 3.03, "refractive_index_at_589_nm": 1.81, "refractive_index_at_589_nm_by_polarisation": {"along a": 1.8, "along b": 1.8, "along c": 1.82}, "birefringence_at_long_wavelengths": 0.045, "birefringence_at_589_nm": 0.022, "abbe_number": 12, "onset_of_direct_absorption_at_1_per_μm_eV": 3.32, "onset_above_band_gap_eV": 0.0, "onset_of_direct_absorption_at_10_per_μm_eV": 3.37, "direct_absorption_at_589_nm_per_μm": 0, "efficiency_of_an_ideal_solar_cell_0.5_μm_thick_by_direct_absorption_percent": 2.1}, "structure": {"cell": {"a": 13.936, "b": 9.708, "c": 11.438}, "sites": [["N", "4a", 0, 0.2167, 0], ["N", "8b", 0.1207, 0.0283, 0.3598], ["H", "4a", 0, 0.0692, 0.1312], ["H", "4a", 0, 0.2376, 0.2932], ["H", "4a", 0, 0.377, 0.8833], ["H", "4a", 0, 0.4384, 0.5374], ["H", "4a", 0, 0.4915, 0.2451], ["H", "8b", 0.0937, 0.1292, 0.5164], ["H", "8b", 0.1597, 0.0594, 0.7031], ["H", "8b", 0.1466, 0.2548, 0.839], ["H", "8b", 0.1883, 0.4241, 0.684], ["H", "8b", 0.2418, 0.2701, 0.5107], ["Cu", "4a", 0, 0.0777, 0.8726], ["C", "4a", 0, 0.1791, 0.1133], ["C", "4a", 0, 0.2741, 0.2039], ["C", "4a", 0, 0.3523, 0.9757], ["C", "4a", 0, 0.4136, 0.1775], ["C", "4a", 0, 0.4534, 0.0608], ["C", "8b", 0.144, 0.1192, 0.4442], ["C", "8b", 0.1811, 0.0151, 0.2688], ["C", "8b", 0.2116, 0.3154, 0.8458], ["C", "8b", 0.2266, 0.1985, 0.4403], ["C", "8b", 0.235, 0.4093, 0.7587], ["Cl", "4a", 0, 0.2139, 0.6948]], "relaxed_in": "r²SCAN+rVV10", "starting_structure": "a measured one from the Crystallography Open Database"}, "ground_state": {"method": "r²SCAN+rVV10", "program": "dft", "energy_above_hull_meV_per_atom": 208, "magnetic_order": "none"}, "notes_on_the_results": {"notes": ["Every transition is moved up by 1.22 eV, which makes the least direct gap 3.32 eV, as in HSE06. That is also its band gap.", "The transition across r²SCAN+rVV10's least direct gap, at the zone-boundary point k = (1, 0, 0), is weak: its Kane energy 2|p|²/m is 0.08 eV, as a mean over polarisations (0.25 along a, 0.00 along b and 0.00 along c). That is summed over the 2 transitions within about 0.03 eV of the lowest. The first transition at that point whose mean Kane energy is 1 eV or more lies 2.73 eV higher. But absorption is strong just above that gap, so the transition across the least direct gap doesn't describe the edge.", "The polarisations' onsets lie close together: their spread, from where one reaches 1 per μm to where all do, is 0.04 eV.", "Up to 10 eV, the mean ε₂, smoothed by 0.1 eV, has 5 peaks, of which the lowest in energy and the most prominent are 2.5 at 3.5 eV, 4.4 at 6.2 eV, 5.3 at 6.9 eV and 2.8 at 7.7 eV.", "The remaining notes are on the crystal's structure and ground state.", "Its volume ends 6% smaller than in the measured structure from which it began. The calculation leaves out thermal and zero-point expansion."]}, "run_times": {"this_property": ["HSE06 single point with band energies (70 atoms, 16 k-points, bands at 4 k-points): 60 s on 32 vCPUs (Intel Xeon).", "r²SCAN+rVV10 single point with independent-particle optics (70 atoms, 36 k-points, 296 bands, k·p interpolation between the k-points): 95 s on 16 vCPUs (Intel Xeon).", "r²SCAN+rVV10 single point with independent-particle optics (70 atoms, 36 k-points, 1 k-point for the optics, 93 empty bands): 98 s on 16 vCPUs (Intel Xeon).", "Together these used 83 vCPU-minutes."]}}